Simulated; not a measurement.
{"formula": "YScSb", "space_group": "P4/nmm", "property": "orbital make-up of the electronic states", "method": {"name": "r²SCAN, with Löwdin's projections of the states", "program": "our DFT code", "known_error": "In our tests on 61 crystals, our DFT code and VASP agreed within 0.05 eV on a centre and 1 point on a share nine times in ten, but another choice of orbitals often changes a share by 10 to 60% of itself, and typically moves a centre by 0.1 eV, or by 0.3 for an early metal's d and 0.7 for a metal's p."}, "notes": ["Our DFT code projects the states on free atoms' orbitals, made orthogonal by Löwdin's method, and our own script averages over energy, so counts and shares are approximate.", "A shell's centre is the mean energy of the middle 80% of its filled states, over all its element's atoms, and its marks are the means around their 10% and 90% points. Its count includes its share of the bonds, so a formally empty shell has one too.", "Energies are from the Fermi level, and states are counted down to −17 eV. A shell may have gaps between its marks, so its centre is a mean and needn't be a level. Weight in a distant band can pull a mark far out, and the centre too.", "Densities of states are of both spins, and are converged to about 5%, except beside narrow peaks and in dips. Those at the Fermi level are averaged over about 0.1 eV, so beside a steep edge they take in its tail.", "The rest of the states lies in shells that aren't named, such as most elements' outer s, or in no orbital, as between the atoms. Most metals' empty p shells aren't projected on, so their neighbours' counts and shares take in part of that weight.", "The d shells of Y and Sc are wide enough to take in part of the neighbours' states, so their weight in the filled states and at the Fermi level can be too high.", "These states are calculated without spin–orbit coupling, which would split Sb 5p."], "caution": "The crystal's structure or ground state is in some doubt; see the notes after the results.", "values": {"filled_shells": {"Y 4d": {"electrons_per_atom": 2.2, "centre_eV": -1.9, "lower_mark_eV": null, "upper_mark_eV": -0.2}, "Sc 3d": {"electrons_per_atom": 1.9, "centre_eV": -1.26, "lower_mark_eV": -4.3, "upper_mark_eV": -0.2}, "Sb 5s": {"electrons_per_atom": 1.5, "centre_eV": -9.97, "lower_mark_eV": -10.4, "upper_mark_eV": -9.1}, "Sb 5p": {"electrons_per_atom": 3.9, "centre_eV": -3.24, "lower_mark_eV": -4.5, "upper_mark_eV": -2.2}}, "states_at_the_fermi_level_per_eV_per_atom": 0.63, "mean_states_per_eV_per_atom_in_ranges_from_the_fermi_level": {"−1.5 to 0 eV": 0.67, "−0.3 to 0 eV": 0.71, "0 to 0.3 eV": 0.59, "0 to 1.5 eV": 0.77}, "shares_at_the_fermi_level_percent": {"Y 4d": 44, "Sc 3d": 43, "Sb 5p": 4, "the rest": 8}, "states_at_the_fermi_level_per_eV_per_atom_of_its_element": {"Y 4d": 0.84, "Sc 3d": 0.82, "Sb 5s": 0.006, "Sb 5p": 0.082}}, "structure": {"origin_choice": 2, "cell": {"a": 4.341, "c": 8.187}, "sites": [["Y", "2c", 0.25, 0.25, 0.3498], ["Sc", "2a", 0.75, 0.25, 0], ["Sb", "2c", 0.25, 0.25, 0.7356]], "relaxed_in": "r²SCAN", "starting_structure": "a calculated one from the Materials Cloud three-dimensional crystals database, as copied in the data set Massive Atomic Diversity"}, "ground_state": {"method": "r²SCAN", "program": "our DFT code", "energy_above_hull_meV_per_atom": 0, "magnetic_order": "ferromagnetic", "kind_of_order_is_decided_in_this_method": false}, "notes_on_the_results": {"notes": ["Part of Y 4d lies far down, among the s bands, which pull its lower mark down to −6.4 eV, so that isn't given as a value.", "Within 1.5 eV of the Fermi level the density of states, per eV and atom and averaged over about 0.1 eV, is highest (1.89) at −0.70 eV. It stays above half of that from −0.88 to −0.48 eV. Within 1.5 eV of the Fermi level it is lowest (0.005) at −1.40 eV.", "The remaining notes are on the crystal's structure and ground state.", "Learned potentials relaxed some other structures of this formula and put them higher, and DFT didn't calculate them, so one may still be lower.", "The magnetic order is undecided, since the lowest states are too close to rank with confidence. DFT often gives a metal weak moments that the real one lacks, so this one's may not be real."]}, "run_times": {"this_property": ["Our DFT code, r²SCAN single point with density of states (6 atoms, 320 k-points, 1,800-point k-mesh for the density of states, spin-polarised): 15 s on 16 vCPUs (AMD EPYC)."]}}